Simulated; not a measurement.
{"title": "First ligand exchange, on β-Si₃N₄(0001) with 6.0 OH and 6.0 NH per nm²: HfCl₄ binds at O–H and loses Cl as HCl", "sort": "first ligand exchange", "process": "Steps of this sort occur in a precursor's half-cycle of atomic layer deposition. These molecules and this surface are one of many combinations that were calculated for comparison, and need not be a working process.", "equation": "O–H* + HfCl₄ → O–HfCl₃* + HCl", "notation": "A star marks what is bound to the surface.", "surface": "β-Si₃N₄(0001) with 6.0 OH and 6.0 NH per nm²", "molecules": ["HfCl₄, hafnium tetrachloride", "HCl, hydrogen chloride"], "series": [{"series": "on several surfaces: HfCl₄ binds at X–H and loses Cl as HCl", "what_changes": "the surface", "here": "β-Si₃N₄(0001) with 6.0 OH and 6.0 NH per nm²"}, {"series": "on β-Si₃N₄(0001) with 6.0 OH and 6.0 NH per nm²: MCl₄ binds at O–H and loses Cl as HCl", "what_changes": "the central atom M", "here": "Hf"}, {"series": "on β-Si₃N₄(0001) with 6.0 OH and 6.0 NH per nm²: HfL₄ binds at O–H and loses L as HL", "what_changes": "the ligand L", "here": "Cl"}], "method": {"slab": "The slab was cut from the bulk crystal, with five atomic planes. Its lowest layers are held at the bulk's places, and their cut bonds are capped with H. Its top was annealed with the learned potential PET-MAD-S 1.6, and r²SCAN+rVV10 then chose among several forms. The cell has r²SCAN+rVV10's own lattice constants. The crystal's own narrow channels run straight through the slab, to its held back. Its lowest empty level lies at its back. For this record DFT relaxed all but the 60 held atoms of the slab's 150 (Si₄₅N₆₀H₃₆O₉), in a periodic cell of 13.16 by 13.16 Å at 120° (1.50 nm²) that is 27.5 Å high.", "dft": "Plane-wave PAW DFT in our DFT code, with a cutoff of 540 eV (around which the plane waves fade out), the Γ point alone, Gaussian smearing of 0.01 eV and a dipole correction. Each gas is one molecule in a box, at the same cutoff. Structures were converged on r²SCAN+rVV10's own forces, to 0.03 eV/Å unless a doubt says otherwise, by our optimiser, in which a learned potential only chooses the next point. Each energy is then a single point with a search for lower electronic states, magnetic ones included. The values in HSE06-D3(BJ), rev-vdW-DF2, RPBE and ωB97M-V are such single points on r²SCAN+rVV10's structures, and not those methods' own minima or saddles. RPBE has no dispersion term, so can put a state that dispersion binds, as it does a large adsorbed molecule, far too high.", "search": "Paths were searched with the potential PET-MAD (PET-MAD-S 1.6, learned from r²SCAN without spin), with D3(BJ) added. From 4 choices of reacting atoms it relaxed 205 poses with the bonds half made, tried to climb from 32 of them to saddles, and drove the bonds from 52 other starts, and found 7 paths, repeats included. The choices were of these sorts: at an OH bonded to one Si, with that group's own hydrogen; at an OH bonded to one Si, with that group's own hydrogen, from a start that also touches an OH bonded to one Si. A second learned potential made 159 further searches for saddles and relaxed 200 poses of the adsorbed gas. 8 of the lowest paths were then tried in DFT. The record gives one that runs downhill from the gas if there is one, and otherwise the lowest, preferring those without side reactions. Each saddle has a negative curvature in DFT, and was followed down on both sides. A lower path, or another reaction altogether, may exist. Any barrier between the gas and the path's start wasn't searched for in DFT.", "zero_point_terms": "They are harmonic, from the vibrations of 11 atoms at and around the reacting bonds, with all the others held. Each is for r²SCAN+rVV10's own states, and needn't suit a method whose value is between others.", "warnings": "The optimiser's points go through the program's interface for dynamics, which can warn of a trajectory's energy whenever the search jumps to an unrelated structure. A real change of electronic state at a given structure shows against its single point, and is then listed as a doubt."}, "known_errors": ["This sort of step missed our check against measurements. Against 4 measured apparent activation energies, of silanes with silica's OH and of water with Al–CH₃, with zero-point terms added, r²SCAN+rVV10 was off by 0.27 eV on average (31% of their mean size), and too low in 2. On the same structures the error was 0.26 eV (30%) in HSE06-D3(BJ), 0.28 eV (33%) in rev-vdW-DF2, 0.48 eV (56%) in RPBE. Of 5 differences over 0.3 eV between those cases, r²SCAN+rVV10 had the right sign in 3, and was off by 0.45 eV (55%) on average. One reference was measured in supercritical CO₂, and one is our slope through two measured rates. No barrier of a metal precursor, or on a nitride, was checked. As a rough test of energies, one molecule's ligand exchanges in r²SCAN+rVV10 released this share of a whole cycle's measured heat, which includes the film's condensation: 72% for Al₂O₃.", "In 97 random steps of this kind, searched with one potential, a second search with twice the tries found a path more than 0.1 eV lower, or one with no barrier, in 16, where barriers averaged 0.9 eV. Three slower ones hadn't ended, and neither search can find a mechanism that wasn't among its routes.", "On our structures, mostly of non-metals, VASP's single points repeated 133 of r²SCAN+rVV10's barriers to 0.008 eV on average (1% of their mean size), and 159 reaction energies to 0.012 eV (1%). A finer k-mesh moved such values by under 0.01 eV on average (under 1%), and by 0.17 eV at most.", "Energies are electronic ones, extrapolated to no smearing, with no zero-point, thermal or entropy terms and no spin–orbit coupling. They hold for this slab and coverage, and the slab's size wasn't varied for this case."], "doubts": ["Some of these results are doubtful; see the notes after them."], "reacting_bonds": {"site_and_mechanism": "at an OH bonded to one Si, with that group's own hydrogen, from a start that also touches an OH bonded to one Si", "bonds_to_form": ["H144–Cl152", "Hf151–O141"], "bonds_to_break": ["O141–H144"], "pairs_that_the_search_drew_together": ["Hf151–O135"], "bonds_free_to_break_or_stay": ["Hf151–Cl152"]}, "outcome": "Two saddles were found on the path. The path's largest rise is from the path's start to the products apart.", "values": [{"quantity": "barrier", "definition": "The energy of saddle 1 less that of the path's start. It's the path's largest rise from a minimum to a later saddle.", "eV": {"r²SCAN+rVV10": 1.13, "HSE06-D3(BJ)": 1.17, "rev-vdW-DF2": 1.11, "RPBE": 1.18, "ωB97M-V": 1.1}, "agreement": "The slab's 4 methods with dispersion span 0.07 eV, or 6% of r²SCAN+rVV10's value.", "zero_point_term_to_add_eV": {"r²SCAN+rVV10": -0.01}}, {"quantity": "saddle's energy from the gas", "definition": "The energy of saddle 1 less that of the reactants apart. It's negative where the saddle lies below the gas's level.", "eV": {"r²SCAN+rVV10": 0.1, "HSE06-D3(BJ)": 0.02, "rev-vdW-DF2": 0.29, "RPBE": 1.47, "ωB97M-V": -0.01}, "agreement": "The slab's 4 methods with dispersion lie on both sides of zero, and span 0.30 eV. RPBE, without dispersion, has the same sign as r²SCAN+rVV10.", "zero_point_term_to_add_eV": {"r²SCAN+rVV10": 0.0}}, {"quantity": "reverse barrier, out of an earlier well", "definition": "The energy of saddle 1 less that of intermediate 1. It's the largest such rise on the way back from the path's end. Intermediate 1 comes before the step's own change is complete, and from the path's end back to it the largest rise is only 0.03 eV in r²SCAN+rVV10.", "eV": {"r²SCAN+rVV10": 0.61, "HSE06-D3(BJ)": 0.59, "rev-vdW-DF2": 0.54, "RPBE": 0.35, "ωB97M-V": 0.6}, "agreement": "The slab's 4 methods with dispersion span 0.07 eV, or 11% of r²SCAN+rVV10's value.", "zero_point_term_to_add_eV": {"r²SCAN+rVV10": 0.02}}, {"quantity": "largest rise", "definition": "Each method's own largest rise from one state to a later one, between the reactants and the products, among the states that it calculated. In r²SCAN+rVV10 it's from the path's start to the products apart.", "eV": {"r²SCAN+rVV10": 1.3, "HSE06-D3(BJ)": 1.32, "rev-vdW-DF2": 1.25, "RPBE": 1.47, "ωB97M-V": 1.18}, "agreement": "The slab's 4 methods with dispersion span 0.14 eV, or 11% of r²SCAN+rVV10's value.", "zero_point_term_to_add_eV": {"r²SCAN+rVV10": -0.15}}, {"quantity": "adsorption energy", "definition": "The energy of the path's start less that of the reactants apart. It's negative where the gas binds, before it reacts. Only places near the reacting sites were searched.", "eV": {"r²SCAN+rVV10": -1.03, "HSE06-D3(BJ)": -1.15, "rev-vdW-DF2": -0.81, "RPBE": 0.29, "ωB97M-V": -1.12}, "agreement": "The slab's 4 methods with dispersion agree on the sign, and span 0.34 eV, or 33% of r²SCAN+rVV10's value. RPBE, without dispersion, has the opposite sign to r²SCAN+rVV10.", "zero_point_term_to_add_eV": {"r²SCAN+rVV10": 0.01}}, {"quantity": "reaction energy", "definition": "The energy of the products apart less that of the reactants apart. It's negative where the step releases energy. The surface after was relaxed from this path's end, and may not be in its lowest form.", "eV": {"r²SCAN+rVV10": 0.27, "HSE06-D3(BJ)": 0.17, "rev-vdW-DF2": 0.43, "RPBE": 1.18, "ωB97M-V": 0.06}, "agreement": "The slab's 4 methods with dispersion agree on the sign, and span 0.37 eV, or 137% of r²SCAN+rVV10's value. RPBE, without dispersion, has the same sign as r²SCAN+rVV10.", "zero_point_term_to_add_eV": {"r²SCAN+rVV10": -0.14}}, {"quantity": "reaction energy to the lowest product found", "definition": "The same equation's energy, to the lowest product of a separate search over sites and conformers, which a learned potential proposed and DFT relaxed. No path to that product was calculated. This case's series take this value. Its route or site, before it relaxed: at an OH bonded to one Si, with that group's own hydrogen. In it O133 is bonded to Si85 and Hf151; Hf151 is bonded to O133, Cl154, Cl155 and Cl153.", "eV": {"r²SCAN+rVV10": -0.07, "HSE06-D3(BJ)": -0.26, "rev-vdW-DF2": -0.03, "RPBE": 0.43, "ωB97M-V": -0.2}, "agreement": "The slab's 4 methods with dispersion agree on the sign, and span 0.23 eV. RPBE, without dispersion, has the opposite sign to r²SCAN+rVV10."}, {"quantity": "reaction energy before anything leaves", "definition": "The energy of the path's end less that of the reactants apart.", "eV": {"r²SCAN+rVV10": -0.14, "HSE06-D3(BJ)": -0.22, "rev-vdW-DF2": 0.08, "RPBE": 1.19, "ωB97M-V": -0.33}, "agreement": "The slab's 4 methods with dispersion disagree on the sign, and span 0.41 eV, or 293% of r²SCAN+rVV10's value. RPBE, without dispersion, has the opposite sign to r²SCAN+rVV10.", "zero_point_term_to_add_eV": {"r²SCAN+rVV10": -0.1}}, {"quantity": "desorption energy of what leaves", "definition": "The energy of the products apart less that of the path's end. It includes the surface's relaxation afterwards, and no barrier to it was searched for.", "eV": {"r²SCAN+rVV10": 0.41, "HSE06-D3(BJ)": 0.4, "rev-vdW-DF2": 0.35, "RPBE": -0.01, "ωB97M-V": 0.39}, "agreement": "The slab's 4 methods with dispersion agree on the sign, and span 0.06 eV, or 15% of r²SCAN+rVV10's value.", "zero_point_term_to_add_eV": {"r²SCAN+rVV10": -0.04}}], "rate_constants": {"about": "log₁₀ of rates in s⁻¹ over one saddle at one site, by harmonic transition-state theory. Each takes its method's energies, and r²SCAN+rVV10's quantum vibrations of the atoms that the zero-point terms cover, with those under 50 cm⁻¹ raised to that. The spread is that of the methods with dispersion. It isn't the whole error, since tunnelling, other paths, anharmonic motion and the other atoms' entropy are left out. None is given where a barrier is too low for the theory, or from a molecule that the method binds by under 3kT. They haven't been checked against measurements, and aren't rates of growth or etching.", "tables": [{"of": "From the gas over saddle 1. It's for a free site and an ideal gas at 1 Torr, and holds while adsorbed molecules mostly desorb again. None is given where they would mostly fill the site. The products lie above this saddle, so the whole step can be far slower.", "rates": [{"celsius": 100, "log10_per_second": {"r²SCAN+rVV10": null, "HSE06-D3(BJ)": null, "rev-vdW-DF2": -4.6, "RPBE": -20.6, "ωB97M-V": null}}, {"celsius": 200, "log10_per_second": {"r²SCAN+rVV10": -1.6, "HSE06-D3(BJ)": -0.8, "rev-vdW-DF2": -3.7, "RPBE": -16.2, "ωB97M-V": -0.4}, "spread_in_decades": 3.3}, {"celsius": 300, "log10_per_second": {"r²SCAN+rVV10": -1.3, "HSE06-D3(BJ)": -0.7, "rev-vdW-DF2": -3.0, "RPBE": -13.4, "ωB97M-V": -0.3}, "spread_in_decades": 2.7}, {"celsius": 400, "log10_per_second": {"r²SCAN+rVV10": -1.1, "HSE06-D3(BJ)": -0.5, "rev-vdW-DF2": -2.5, "RPBE": -11.4, "ωB97M-V": -0.3}, "spread_in_decades": 2.2}]}, {"of": "From the path's start over saddle 1. The molecule can desorb instead, so this doesn't rank gases by how readily they react. The products lie above this saddle, so the whole step can be far slower.", "rates": [{"celsius": 100, "log10_per_second": {"r²SCAN+rVV10": -3.1, "HSE06-D3(BJ)": -3.6, "rev-vdW-DF2": -2.8, "RPBE": null, "ωB97M-V": -2.7}, "spread_in_decades": 0.9}, {"celsius": 200, "log10_per_second": {"r²SCAN+rVV10": 0.1, "HSE06-D3(BJ)": -0.3, "rev-vdW-DF2": 0.4, "RPBE": null, "ωB97M-V": 0.4}, "spread_in_decades": 0.7}, {"celsius": 300, "log10_per_second": {"r²SCAN+rVV10": 2.3, "HSE06-D3(BJ)": 1.9, "rev-vdW-DF2": 2.4, "RPBE": null, "ωB97M-V": 2.5}, "spread_in_decades": 0.6}, {"celsius": 400, "log10_per_second": {"r²SCAN+rVV10": 3.7, "HSE06-D3(BJ)": 3.4, "rev-vdW-DF2": 3.9, "RPBE": null, "ωB97M-V": 3.9}, "spread_in_decades": 0.5}]}, {"of": "Backwards from intermediate 1 over saddle 1.", "rates": [{"celsius": 100, "log10_per_second": {"r²SCAN+rVV10": 4.2, "HSE06-D3(BJ)": 4.4, "rev-vdW-DF2": 5.1, "RPBE": null, "ωB97M-V": 4.3}, "spread_in_decades": 0.9}, {"celsius": 200, "log10_per_second": {"r²SCAN+rVV10": 6.0, "HSE06-D3(BJ)": 6.2, "rev-vdW-DF2": 6.7, "RPBE": null, "ωB97M-V": 6.1}, "spread_in_decades": 0.7}, {"celsius": 300, "log10_per_second": {"r²SCAN+rVV10": 7.2, "HSE06-D3(BJ)": 7.3, "rev-vdW-DF2": 7.8, "RPBE": null, "ωB97M-V": 7.2}, "spread_in_decades": 0.6}, {"celsius": 400, "log10_per_second": {"r²SCAN+rVV10": 8.0, "HSE06-D3(BJ)": 8.1, "rev-vdW-DF2": 8.5, "RPBE": null, "ωB97M-V": 8.0}, "spread_in_decades": 0.5}]}]}, "states": {"about": "All of these are r²SCAN+rVV10's, unless a key names another method. An atom's number is its place in the cell, and a bonded neighbour is any atom within about 1.3 times the sum of the covalent radii, which at a saddle can be a mere contact. Energies count from the surface before the step, with any arriving gas far away. An imaginary wavenumber is from DFT's curvature along a direction that the optimiser's model gave, so its size is a lower limit. Stiff vibrations are the harmonic ones above 1300 cm⁻¹, of the atoms around the reacting bonds alone. A slab's gap and edges are those of the whole thin slab at its k-points, surface states and underside included, so they aren't the material's own. Where a molecule has no bound empty level, its LUMO is a state of its box. The dipole is the whole cell's, and is positive where its positive end is on top.", "in_order": [{"state": "the surface before the step", "is": "a minimum", "lengths_Å": {"O141–H144": 0.97}, "stiff_vibrations_per_cm": [3635, 3641], "bonded_neighbours_Å": {"O135": "H138 0.97, Si87 1.63", "O141": "H144 0.97, Si90 1.63", "H144": "O141 0.97"}, "bader_charges_e": {"O135": -1.46, "O141": -1.46, "H144": 0.61}, "gap_eV": {"r²SCAN+rVV10": 4.69, "HSE06-D3(BJ)": 5.07}, "band_edges_from_the_vacuum_eV": {"r²SCAN+rVV10": {"highest_filled": -6.61, "lowest_empty": -1.92}, "HSE06-D3(BJ)": {"highest_filled": -7.25, "lowest_empty": -2.17}}, "dipole_e_Å": -1.2}, {"state": "the arriving gas", "is": "a molecule of HfCl₄", "lengths_Å": {"Hf151–Cl152": 2.3}, "bonded_neighbours_Å": {"Hf151": "Cl153 2.30, Cl152 2.30, Cl154 2.30, Cl155 2.30", "Cl152": "Hf151 2.30"}, "bader_charges_e": {"Hf151": 2.39, "Cl152": -0.6}, "homo_lumo_gap_eV": {"r²SCAN+rVV10": 5.88, "HSE06-D3(BJ)": 6.82}}, {"state": "the path's start", "is": "a minimum", "energy_eV": -1.03, "lengths_Å": {"H144–Cl152": 3.03, "Hf151–O141": 2.26, "O141–H144": 1.03, "Hf151–O135": 4.94, "Hf151–Cl152": 2.39}, "stiff_vibrations_per_cm": [1373, 2577, 3653], "bonded_neighbours_Å": {"O135": "H138 0.97, Si87 1.63", "O141": "H144 1.03, Si90 1.67, Hf151 2.26", "H144": "O141 1.03", "Hf151": "O141 2.26, Cl154 2.30, Cl155 2.32, Cl153 2.36, Cl152 2.39", "Cl152": "Hf151 2.39"}, "bader_charges_e": {"O135": -1.46, "O141": -1.5, "H144": 0.62, "Hf151": 2.46, "Cl152": -0.66, "sum over the atoms from the gas": -0.01}, "gap_eV": {"r²SCAN+rVV10": 3.81, "HSE06-D3(BJ)": 4.82}, "dipole_e_Å": -1.46}, {"state": "saddle 1", "is": "a saddle", "energy_eV": 0.1, "lengths_Å": {"H144–Cl152": 1.93, "Hf151–O141": 2.29, "O141–H144": 1.01, "Hf151–O135": 2.53, "Hf151–Cl152": 2.99}, "angles_deg": {"O141–H144–Cl152": 139, "Hf151–Cl152–H144": 60, "H144–O141–Hf151": 98, "Cl152–Hf151–O141": 62}, "imaginary_wavenumber_per_cm": 53, "stiff_vibrations_per_cm": [2953, 3766], "bonded_neighbours_Å": {"O135": "H138 0.97, Si87 1.66, Hf151 2.53", "O141": "H144 1.01, Si90 1.68, Hf151 2.29", "H144": "O141 1.01", "Hf151": "O141 2.29, O135 2.53, Cl155 2.31, Cl154 2.32, Cl153 2.33, Cl152 2.99", "Cl152": "Hf151 2.99"}, "bader_charges_e": {"O135": -1.47, "O141": -1.49, "H144": 0.63, "Hf151": 2.48, "Cl152": -0.72}, "gap_eV": {"r²SCAN+rVV10": 3.47, "HSE06-D3(BJ)": 4.48}, "dipole_e_Å": -1.6}, {"state": "intermediate 1", "is": "a minimum", "energy_eV": -0.51, "lengths_Å": {"H144–Cl152": 1.82, "Hf151–O141": 2.36, "O141–H144": 1.05, "Hf151–O135": 2.45, "Hf151–Cl152": 4.41}, "stiff_vibrations_per_cm": [2321, 3794], "bonded_neighbours_Å": {"O135": "H138 0.96, Si87 1.66, Hf151 2.45", "O141": "H144 1.05, Si90 1.65, Hf151 2.36", "H144": "O141 1.05", "Hf151": "Cl154 2.31, Cl155 2.35, Cl153 2.38, O141 2.36, O135 2.45, O147 2.52, N96 2.39", "Cl152": "none"}, "bader_charges_e": {"O135": -1.46, "O141": -1.5, "H144": 0.62, "Hf151": 2.52, "Cl152": -0.7}, "gap_eV": {"r²SCAN+rVV10": 3.55, "HSE06-D3(BJ)": 4.56}, "dipole_e_Å": -1.64, "other_bonds_since_the_reactants": "N96–Hf151 and O147–Hf151 formed"}, {"state": "saddle 2", "is": "a saddle", "energy_eV": -0.11, "lengths_Å": {"H144–Cl152": 1.3, "Hf151–O141": 2.09, "O141–H144": 2.49, "Hf151–O135": 2.63, "Hf151–Cl152": 4.73}, "angles_deg": {"O141–H144–Cl152": 146, "Hf151–Cl152–H144": 4, "H144–O141–Hf151": 97, "Cl152–Hf151–O141": 47}, "imaginary_wavenumber_per_cm": 183, "stiff_vibrations_per_cm": [2724, 3813], "bonded_neighbours_Å": {"O135": "H138 0.96, Si87 1.66, Hf151 2.63", "O141": "Si90 1.62, Hf151 2.09", "H144": "Cl152 1.30", "Hf151": "O141 2.09, O147 2.53, O135 2.63, Cl155 2.35, Cl154 2.36, Cl153 2.46, N96 2.41", "Cl152": "H144 1.30"}, "bader_charges_e": {"O135": -1.46, "O141": -1.52, "H144": 0.37, "Hf151": 2.54, "Cl152": -0.34}, "gap_eV": {"r²SCAN+rVV10": 3.82, "HSE06-D3(BJ)": 4.84}, "dipole_e_Å": -1.39, "other_bonds_since_the_reactants": "N96–Hf151 and O147–Hf151 formed"}, {"state": "the path's end", "is": "a minimum", "energy_eV": -0.14, "lengths_Å": {"H144–Cl152": 1.31, "Hf151–O141": 2.07, "O141–H144": 3.07, "Hf151–O135": 2.67, "Hf151–Cl152": 4.92}, "stiff_vibrations_per_cm": [2499, 3814], "bonded_neighbours_Å": {"O135": "H138 0.96, Si87 1.65, Hf151 2.67", "O141": "Si90 1.62, Hf151 2.07", "H144": "Cl152 1.31", "Hf151": "O141 2.07, O147 2.55, O135 2.67, Cl155 2.35, Cl154 2.38, Cl153 2.45, N96 2.41", "Cl152": "H144 1.31"}, "bader_charges_e": {"O135": -1.46, "O141": -1.51, "H144": 0.37, "Hf151": 2.54, "Cl152": -0.38}, "gap_eV": {"r²SCAN+rVV10": 3.76, "HSE06-D3(BJ)": 4.78}, "dipole_e_Å": -1.38, "other_bonds_since_the_reactants": "N96–Hf151 and O147–Hf151 formed"}, {"state": "the surface after the step", "is": "a minimum", "lengths_Å": {"Hf151–O141": 2.02, "Hf151–O135": 3.3}, "stiff_vibrations_per_cm": [3630], "bonded_neighbours_Å": {"O135": "H138 0.97, Si87 1.63", "O141": "Si90 1.62, Hf151 2.02", "Hf151": "O141 2.02, O147 2.66, Cl154 2.33, Cl155 2.33, Cl153 2.46, N96 2.45"}, "bader_charges_e": {"O135": -1.48, "O141": -1.49, "Hf151": 2.5}, "gap_eV": {"r²SCAN+rVV10": 3.93, "HSE06-D3(BJ)": 4.93}, "band_edges_from_the_vacuum_eV": {"r²SCAN+rVV10": {"highest_filled": -6.69, "lowest_empty": -2.76}, "HSE06-D3(BJ)": {"highest_filled": -7.33, "lowest_empty": -2.41}}, "dipole_e_Å": -1.28, "other_bonds_since_the_reactants": "N96–Hf151 and O147–Hf151 formed"}, {"state": "the leaving gas", "is": "a molecule of HCl", "lengths_Å": {"H144–Cl152": 1.28}, "stiff_vibrations_per_cm": [2972], "bonded_neighbours_Å": {"H144": "Cl152 1.28", "Cl152": "H144 1.28"}, "bader_charges_e": {"H144": 0.29, "Cl152": -0.29}, "homo_lumo_gap_eV": {"r²SCAN+rVV10": 7.77, "HSE06-D3(BJ)": 8.29}}]}, "structures": {"about": "Positions in Å of the reacting groups and the atoms that hold them, with the vacuum along +z. The slab is periodic in its plane, so two bonded atoms may be printed a cell apart. The minima and saddles are r²SCAN+rVV10's.", "the path's start": "Si87 8.12 6.01 13.02; Si90 10.46 7.78 12.98; N96 8.77 7.60 13.16; O135 8.62 5.18 14.33; H138 8.43 4.24 14.27; O141 11.09 8.64 14.27; H144 11.95 9.08 13.91; O147 6.75 8.93 14.33; Hf151 11.09 8.86 16.52; Cl152 13.10 7.57 16.27; Cl153 10.89 11.13 15.91; Cl154 9.13 7.67 16.57; Cl155 11.42 9.24 18.78", "saddle 1": "Si87 8.13 6.02 12.99; Si90 10.45 7.81 12.94; N96 8.75 7.62 13.15; O135 8.84 5.40 14.36; H138 8.68 4.48 14.63; O141 10.72 8.45 14.46; H144 11.66 8.40 14.81; O147 6.74 9.00 14.30; Hf151 9.75 7.08 16.02; Cl152 12.73 7.33 16.00; Cl153 7.47 7.00 16.51; Cl154 10.40 5.07 16.97; Cl155 10.07 8.71 17.62", "saddle 2": "Si87 8.11 5.98 12.96; Si90 10.50 7.81 13.03; N96 8.73 7.59 13.15; O135 8.78 5.41 14.36; H138 8.32 4.73 14.88; O141 10.63 8.41 14.53; H144 12.30 7.59 16.18; O147 6.98 8.87 14.39; Hf151 8.93 7.75 15.54; Cl152 13.56 7.41 16.45; Cl153 6.89 6.63 16.35; Cl154 10.30 6.48 16.99; Cl155 8.79 9.78 16.71", "the path's end": "Si87 8.12 5.98 12.97; Si90 10.51 7.83 13.02; N96 8.74 7.59 13.15; O135 8.79 5.39 14.36; H138 8.33 4.72 14.88; O141 10.64 8.46 14.50; H144 12.44 7.15 16.61; O147 6.98 8.87 14.39; Hf151 8.99 7.78 15.54; Cl152 13.76 7.17 16.59; Cl153 7.00 6.63 16.40; Cl154 10.43 6.52 16.95; Cl155 8.80 9.81 16.71"}, "notes_on_the_results": {"doubts": ["Another proposed path, which might be lower, came to nothing in DFT. It reacted in another way first."]}, "run_times": ["search for the step's paths with the learned potential PET-MAD and D3(BJ) (155 atoms): 10,838 s on 16 vCPUs (AMD EPYC).", "first guesses at the step's saddles with the learned potential PET-MAD and D3(BJ) (155 atoms): 679 s on 16 vCPUs (AMD EPYC).", "searches for saddles and their ends with a learned potential, and not DFT, 3 runs (155 atoms): 23 to 228 s each on one shared H100.", "turning groups about their bonds, with no energies: 2 s on 4 vCPUs (AMD EPYC).", "relaxations with a learned potential, and not DFT, 2 runs (153 to 155 atoms): 26 to 45 s each on one shared H100.", "checks of the proposed structures with the learned potential PET-MAD and D3(BJ), 2 runs (155 atoms): 42 to 587 s each on 8 vCPUs (AMD EPYC, Intel Xeon).", "r²SCAN+rVV10 relaxation in our DFT code, with the learned potential PET-MAD choosing the steps, 10 runs (150 to 155 atoms): 44 to 144 s each on 16 vCPUs (AMD EPYC).", "r²SCAN+rVV10 single point in our DFT code, with a search for lower electronic states, 15 runs (150 to 155 atoms): 74 to 155 s each on 16 vCPUs (AMD EPYC).", "r²SCAN+rVV10 relaxation of a molecule in our DFT code, with the learned potential PET-MAD choosing the steps, 2 runs (2 to 5 atoms): 13 to 17 s each on 8 vCPUs (AMD EPYC).", "r²SCAN+rVV10 single point of a molecule in our DFT code, with a search for lower electronic states, 2 runs (2 to 5 atoms): 15 to 31 s each on 8 vCPUs (AMD EPYC).", "r²SCAN+rVV10 search for saddles and their ends in our DFT code, with the learned potential PET-MAD choosing the steps (155 atoms): 3,287 s on 16 vCPUs (AMD EPYC).", "search for the lowest product with the learned potential PET-MAD and D3(BJ) (155 atoms): 416 s on 16 vCPUs (Intel Xeon).", "rev-vdW-DF2 single point in our DFT code, with a search for lower electronic states, 3 runs (150 to 155 atoms): 42 to 63 s each on 16 vCPUs (AMD EPYC).", "RPBE single point in our DFT code, with a search for lower electronic states, 3 runs (150 to 155 atoms): 25 to 52 s each on 16 vCPUs (AMD EPYC).", "HSE06-D3(BJ) single point in our DFT code, with a search for lower electronic states, 3 runs (150 to 155 atoms): 12 to 15 s each on one H200.", "ωB97M-V single point in our DFT code, with a search for lower electronic states, 3 runs (150 to 155 atoms): 24 to 30 s each on one H200.", "rev-vdW-DF2 single point of a molecule in our DFT code, with a search for lower electronic states, 2 runs (2 to 5 atoms): 16 to 22 s each on 8 vCPUs (AMD EPYC).", "RPBE single point of a molecule in our DFT code, with a search for lower electronic states, 2 runs (2 to 5 atoms): 8 s each on 8 vCPUs (AMD EPYC, Intel Xeon).", "HSE06-D3(BJ) single point of a molecule in our DFT code, with a search for lower electronic states, 2 runs (2 to 5 atoms): 15 to 24 s each on 8 vCPUs (AMD EPYC).", "ωB97M-V single point of a molecule in our DFT code, with a search for lower electronic states, 2 runs (2 to 5 atoms): 49 to 57 s each on 8 vCPUs (AMD EPYC, Intel Xeon).", "rev-vdW-DF2 single points on 5 structures in our DFT code, with a search for lower electronic states (155 atoms): 255 s on 16 vCPUs (AMD EPYC).", "RPBE single points on 5 structures in our DFT code, with a search for lower electronic states (155 atoms): 196 s on 16 vCPUs (AMD EPYC).", "HSE06-D3(BJ) single points on 5 structures in our DFT code, with a search for lower electronic states (155 atoms): 63 s on one H200.", "ωB97M-V single points on 5 structures in our DFT code, with a search for lower electronic states (155 atoms): 149 s on one H200.", "r²SCAN+rVV10 force constants by finite differences in our DFT code, 7 runs (150 to 155 atoms): 280 to 795 s each on 16 vCPUs (AMD EPYC).", "r²SCAN+rVV10 force constants by finite differences in our DFT code, 2 runs (2 to 5 atoms): 32 to 82 s each on 8 vCPUs (AMD EPYC)."]}